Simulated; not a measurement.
{"formula": "TlCrMo2O8", "space_group": "Pnma", "property": "lattice thermal conductivity", "of": {"temperature_K": 300}, "method": {"name": "the phonons' Boltzmann equation by relaxation times, with three-phonon and isotope scattering but none by spins, and wave-like tunnelling between branches, on forces from r²SCAN+U", "program": "The DFT code and phono3py 4.13, with our own scripts for the force constants", "known_error": "In our tests near 300 K, some in PBEsol, crystals that were too anharmonic for this method or had imaginary modes came out at 0.3 to 4 times the measured value."}, "notes": ["The crystal is taken as perfectly ordered, and any mixing of its elements on one kind of site, as in a solid solution, would usually lower the conductivity, and greatly if their masses differ widely.", "An element's sites are numbered in the order in which the structure lists them.", "Wavevectors q are in the reciprocal axes of the conventional cell.", "The vibrations are calculated without spin–orbit coupling, which can shift them with such heavy atoms.", "The remaining notes are on the crystal's structure and ground state.", "In our tests on oxides, the gap in r²SCAN with a U missed measured ones by 0.5 eV on average, and was about as often too wide as too narrow.", "r²SCAN+U can choose the wrong magnetic order, or give one to a crystal that really has none."], "caution": "Some of these results are doubtful; see the notes after them.", "values": {"conductivity_W_per_m_K": null}, "structure": {"cell": {"a": 14.824, "b": 5.65, "c": 8.895}, "sites": [["Tl", "4c", 0.1163, 0.25, 0.0686], ["Cr", "4c", 0.3757, 0.25, 0.1776], ["Mo", "4c", 0.2199, 0.25, 0.4909], ["Mo", "4c", 0.4738, 0.25, 0.7967], ["O", "4c", 0.1293, 0.25, 0.3702], ["O", "4c", 0.3184, 0.25, 0.3771], ["O", "4c", 0.3818, 0.25, 0.6763], ["O", "4c", 0.4378, 0.25, 0.9854], ["O", "8d", 0.0407, 0.5032, 0.7483], ["O", "8d", 0.2115, 0.5123, 0.6034]], "relaxed_in": "r²SCAN+U (U = 1 eV on Cr and 2.7 eV on Mo)", "starting_structure": "a calculated one from the Materials Project"}, "ground_state": {"method": "r²SCAN+U", "program": "dft", "energy_above_hull_meV_per_atom": 0, "magnetic_order": "antiferromagnetic"}, "notes_on_the_results": {"notes": ["The conductivity isn't settled, since the fitted force constants give imaginary phonons, among them one of 5i cm⁻¹ at q = (0, 0, 1/6) (in the Brillouin zone of Pnma), moving the atoms mostly along b, with 34% of its kinetic energy on Tl, 30% on Mo (16% on Mo1 and 14% on Mo2) and 29% on O (11% on O6), which may be the fit's error or a real instability.", "With the imaginary modes simply left out, phono3py gives 1.1 W/(m K) at 300 K, as a mean over directions, with principal values from 0.73 to 1.7. That is by relaxation times and tunnelling, and without four-phonon scattering. It may be far off, and counts as no value. In our test in DFT, five real crystals with modes of up to 110i cm⁻¹ came out at 0.3 to 1.9 times their measured conductivities.", "The forces are those of the antiferromagnetic state that was calculated, at 0 K. Its spins then have less symmetry than the crystal, so the fit averages the force constants over their domains, and misses the harmonic forces by 0.3%. Heat that the spins carry is left out, and so is their scattering of phonons. That scattering would lower the lattice's part, above all where the spins are disordered. In our test at 300 K, MnF₂, MnO and MnTe, and NiO and Fe₂O₃ with a U, came out at 0.7 to 1.4 times their measured conductivities, but Cr₂O₃ at 3.4 times.", "A separate calculation of its harmonic spectrum, by frozen waves, found no imaginary mode at its own wavevectors."]}, "run_times": {"this_property": ["Drawing of randomly displaced supercells: 10 s on 4 vCPUs (Intel Xeon).", "r²SCAN+U single point, 22 runs (spin-polarised): from 1.8 min (288 atoms, 1 k-point) to 9.9 min (480 atoms, 2 k-points) on 16 vCPUs (Intel Xeon), summing to 1.7 h.", "PBEsol+U single point (96 atoms, 8 k-points, spin-polarised): 43 s on 16 vCPUs (Intel Xeon).", "PBEsol+U relaxation, 2 runs (96 atoms, spin-polarised): 58 s (8 k-points, 7 steps) and 75 s (32 k-points, 2 steps) on 16 vCPUs (AMD EPYC).", "PBEsol+U single point with band energies, 3 runs (96 atoms, 32 k-points, spin-polarised): from 68 s (bands at 12 k-points) to 2.0 min (bands at 26 k-points) on 16 vCPUs (AMD EPYC), summing to 5.2 min.", "PBEsol+U DFPT permittivity and Born charges with their ground state (96 atoms, 12 k-points, further k-points of its own for the field's response, spin-polarised): 5.8 min on 16 vCPUs (AMD EPYC).", "phono3py, harmonic phonons, after a fit of force constants to given forces (48 atoms, 105 q-points): 3.2 min on 16 vCPUs (Intel Xeon).", "phono3py, phonon Boltzmann transport by relaxation times with three-phonon scattering, after a fit of force constants to given forces (48 atoms, 105 q-points): 6.5 min on 16 vCPUs (Intel Xeon).", "Together these used 34 vCPU-hours."]}}